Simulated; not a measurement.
{"reaction": "[SbF₄(OH)₂]⁻ + HF ⇌ [SbF₅(OH)]⁻ + H₂O", "what": "Exchange of hydroxide, oxide or water for HF, to give Sb(V) with 5 × fluoride, at a net charge of −1", "ligand": {"name": "fluoride", "as_a_neutral_molecule": "HF", "SMILES_without_its_movable_protons,_and_with_its_donors_numbered": "[F-:1]"}, "about": "An equilibrium in water at 25 °C and infinite dilution, of the sort that decides what wet etches, cleans and polishes dissolve and keep in solution. A complex here has one central atom, and is given in its lowest form found, with whatever number of bound waters that has. Ions and ligands are crossed to fill series, so many of these species would really precipitate, polymerise or react further, or form too slowly to be seen, and none of that is considered.", "series": ["Exchange of hydroxide, oxide or water for HF, to give M(V) with 5 × fluoride, at a net charge of −1", "Exchange of hydroxide, oxide or water for L, with a charge of 0, to give Sb(V) with 5 × L, at a net charge of −1", "Exchange of hydroxide, oxide or water for HF, to give Sb(V) with n × fluoride, at a net charge of −1", "Exchange of hydroxide, oxide or water for HF, to give Sb(V) with 5 × fluoride, at a net charge of q"], "method": {"solvent": "There are two models of the water, both inside a continuum. The fuller one gives each solute 12 explicit outer waters, beyond any that are bound to its centre. The other has no outer waters. The continuum has no hydrogen bonds, and hydrates small or highly charged ions too weakly, so without outer waters a reaction that neutralises charge is often too favourable by many powers of ten.", "structures": "The learned potential OrbMol-v2, with a cheap continuum and corrections from DFT, searched the number of bound waters, the donors, the protons' places, the shape and the conformation. The lowest forms were then relaxed in B3LYP-D4 by PySCF, in C-PCM water with SMD's radii, with def2-SVP on H to F, def2-TZVP on heavier atoms (less the main groups' f functions), and diffuse functions on N, chalcogens and halogens. They were ranked by their free energy in ωB97M-V, the main method, less 8 kJ/mol for each bound water, which is our estimate of its gain from outer waters. The lowest was given outer waters, as were any close second and any likely form with one or two more bound waters, which may last only among outer ones. The lowest of those was then taken, by that method and the potential's vibrations, or by DFT's own where those were in doubt. It's used in every method. The model with no outer waters uses the form from which that cluster was begun, which needn't be its own lowest. Except under its clusters, a species is described below as it is with no outer waters.", "outer_waters": "The learned potential searched about 250 arrangements of the outer waters on that form, and B3LYP-D4 relaxed the whole of the likeliest cluster in which the solute keeps its protons and ligands. Its vibrations are from one-sided differences of DFT's forces, less the potential's estimate of their anharmonic error. A solute X has the chemical potential of X(H₂O)₁₂, less that of (H₂O)₁₂ at a twelfth of the liquid's concentration. One minimum so stands for the liquid's many arrangements. Bound waters may come off as it relaxes, which leaves more than 12 outer ones, and those further ones are subtracted at water's own chemical potential. The solute's conformation isn't searched again among the waters, so it may keep an inner hydrogen bond that they would really open. A free ligand, or an ion with only water's ligands, usually has the mean of two or three independent searches. Any CCSD(T) value with outer waters is ωB97M-V's, plus what CCSD(T) changes in the reaction without them, in which each proton is for this counted as H₃O⁺ less H₂O. There is none if a species has another form among the waters.", "free_energies": "All methods share the terms for nuclear motion: a rigid rotor with B3LYP-D4's unscaled harmonic vibrations, from differences of its forces, with Grimme's free-rotor entropy for modes under about 100 cm⁻¹. Small imaginary wavenumbers, which waters' nearly free turns often give, count as real. The terms include the spin's multiplicity and the symmetry number, which for a complex and its clusters is that of its donors on the nearest ideal polyhedron, halved if it's chiral and its ligand isn't. A linear complex has the whole molecule's, if that is larger. Other forms, conformers and orbital degeneracy aren't counted. Solutes are at 1 mol/L, and water is the pure liquid.", "energies": "Final energies are single points by PySCF, in the def2-TZVPD basis with density fitting, in SMD's continuum of water at 25 °C, with SMD18's radii for Br and I and at least 2 Å for each metal. Elements past Kr have def2's scalar-relativistic core potentials, and there is no other relativity, no spin–orbit coupling and no counterpoise correction. The second continuum is C-PCM, with 1.2 times the van der Waals radii (1.32 Å for H, and at least 2.4 Å for metals) and no surface tensions. The values in a vacuum are on the same structures. There most ions with two or more negative charges don't bind their last electrons, which only the basis holds in. CCSD(T) is a composite estimate of its basis limit in a vacuum, with ωB97M-V's solvation energy added: Hartree–Fock in quadruple zeta, MP2's correlation extrapolated from triple and quadruple zeta (both by PySCF), and Psi4's DLPNO-CCSD(T) less its local MP2 in triple zeta, with its normal cut-offs, but for a tight one on pairs and looser ones on triples. The bases are jun-cc-pV(n+d)Z for H, B to F and Al to Cl, cc-pwCVnZ for the d block, and aug-cc-pwCVnZ less its highest diffuse shell for the heavier p block, with core potentials from Cu on. The d block's outer cores and the heavier p block's d shells are correlated, and other cores are frozen. On 14 small reactions of ours, the local approximation was 0.014 eV (0.6% of their mean size) from canonical CCSD(T) on average, and at most 0.04 eV (3%), and bound every complex a little too weakly.", "water": "With outer waters, a water molecule's chemical potential is the step from (H₂O)₁₂ to (H₂O)₁₃, by the means of about 16 searches of each. Without them, it's that of one molecule in the continuum, at 55.34 mol/L.", "properties": "Charges, spins and Wiberg's bond orders are of ωB97M-V's orbitals in SMD, in intrinsic atomic orbitals that are built on the free atoms' Hartree–Fock orbitals. The frontier levels are that calculation's too, where the lowest empty one is often a diffuse state, and the dipole is about the centre of mass.", "tests": "Of 464 species that were searched again with twice the starts, 13 came out over 14 kJ/mol lower with outer waters, which is 2.5 powers of ten in a constant, and 13 as much higher. The largest fall was 25 kJ/mol. Of 925 searches of outer waters on ions that had several, 1 ended over 25 kJ/mol above their middle one, or the lower of two. Such a stray is left out, but wouldn't be noticed in a complex with a ligand, which nearly always has only one. In 189 reactions with no outer waters, ωB97M-V/def2-QZVPPD was 2.9 kJ/mol from the main method on average (4.2% of their free energies' mean size). In 189 reactions with no outer waters, ωB97M-V by Psi4 was 0.9 kJ/mol from the main method on average (1.3% of their free energies' mean size).", "runs": "The runs below include those on rival forms, whose warnings needn't apply to the forms that are used."}, "results": [{"model": "with 12 outer waters", "equation": "[SbF₄(OH)₂]⁻ + HF ⇌ [SbF₅(OH)]⁻ + H₂O", "known_error": "We found too few measured constants of this sort to check it. As a rough guide, this is the check of our binding constants. Against 553 binding constants that were measured, or follow from measured constants, ωB97M-V's values with 12 outer waters were 2.5 powers of ten off on average (50% of their mean size), with a mean error of +1.8.", "scatter": "Independent searches of one solute's outer waters scatter by about 6 kJ/mol, which here is a standard deviation of about 1.5 in the value.", "log₁₀ K of exchange": {"ωB97M-V": -0.8, "PBE0-D3(BJ)": -1.0, "r²SCAN-D4": -1.3, "CCSD(T)": -1.0}, "agreement": "The 4 methods agree in sign, and span 0.5. They share the structures and the model of the water, whose errors aren't in that spread."}, {"model": "with no outer waters", "equation": "[SbF₄(OH)₂]⁻ + HF ⇌ [SbF₅(OH)]⁻ + H₂O", "known_error": "We found too few measured constants of this sort to check it. As a rough guide, this is the check of our binding constants. Against 553 binding constants that were measured, or follow from measured constants, ωB97M-V's values with no outer waters were 9.3 powers of ten off on average (185% of their mean size), with a mean error of +9.3.", "log₁₀ K of exchange": {"ωB97M-V": 4.6, "PBE0-D3(BJ)": 4.5, "r²SCAN-D4": 5.2, "LC-ωPBE-D3(BJ)": 4.9, "CCSD(T)": 4.5}, "agreement": "The 5 methods agree in sign, and span 0.7, or 15% of ωB97M-V's value. They share the structures and the model of the water, whose errors aren't in that spread.", "in_another_continuum": {"ωB97M-V in C-PCM": 4.7}}], "free_energy's_parts_kJ_per_mol": {"ωB97M-V energy in a vacuum": -53.7, "ωB97M-V SMD solvation": 15.8, "B3LYP-D4 nuclear motion, with spin and symmetry": 11.5, "total with no outer waters": -26.3, "ωB97M-V change to the model with outer waters": 30.9, "total with 12 outer waters": 4.5}, "species": [{"species": "[SbF₄(OH)₂]⁻", "spin": "singlet", "coordination_number": 6, "shape": "octahedral", "opposite_each_other": ["F and F", "F and OH", "F and OH"], "bonds_to_the_centre": [{"donor": "F", "B3LYP-D4_lengths_Å": [1.957, 1.959, 1.962, 1.965], "ωB97M-V_bond_orders": [0.49, 0.48, 0.49, 0.48]}, {"donor": "OH", "B3LYP-D4_lengths_Å": [1.97, 1.97], "ωB97M-V_bond_orders": [0.65, 0.65]}], "ωB97M-V_charges_e": {"Sb": 2.58, "F, on average": -0.64, "OH, on average": -0.5}, "most_positive_proton": {"on": "O", "ωB97M-V_charge_e": 0.413, "B3LYP-D4_bond_length_Å": 0.973}, "ωB97M-V_levels_eV": {"highest filled": -11.593, "lowest empty": 0.072}, "ωB97M-V_dipole_D": 5.42, "ωB97M-V_SMD_solvation_energy_kJ_per_mol": -249.1, "CCSD_T1_diagnostic": 0.0145, "B3LYP-D4_zero_point_energy_kJ_per_mol": 90.2, "symmetry_number": 2, "searched": {"relaxations by the learned potential": 176, "constitutions ranked by DFT": 3, "forms that DFT began to relax": 10}, "its_clusters_with_outer_waters": [{"hydrogen_bonds_given_to_the_outer_waters": 2, "hydrogen_bonds_taken_from_them": 6, "ωB97M-V_charge_on_them_e": -0.1, "B3LYP-D4_bonds_to_the_centre_Å": {"F": [1.954, 1.97, 1.97, 1.987], "OH": [1.95, 1.955]}, "ωB97M-V_chemical_potential_less_that_with_no_outer_waters_kJ_per_mol": 9.7}]}, {"species": "HF", "spin": "singlet", "most_positive_proton": {"on": "F", "ωB97M-V_charge_e": 0.511, "B3LYP-D4_bond_length_Å": 0.936}, "ωB97M-V_most_negative_donor's_charge_e": -0.51, "ωB97M-V_levels_eV": {"highest filled": -14.327, "lowest empty": 2.126}, "ωB97M-V_dipole_D": 2.17, "ωB97M-V_SMD_solvation_energy_kJ_per_mol": -17.9, "CCSD_T1_diagnostic": 0.01, "B3LYP-D4_zero_point_energy_kJ_per_mol": 23.4, "symmetry_number": 1, "searched": {"relaxations by the learned potential": 88, "constitutions ranked by DFT": 1, "forms that DFT began to relax": 1}, "its_clusters_with_outer_waters": [{"hydrogen_bonds_given_to_the_outer_waters": 1, "hydrogen_bonds_taken_from_them": 2, "ωB97M-V_charge_on_them_e": 0.17, "ωB97M-V_chemical_potential_less_that_with_no_outer_waters_kJ_per_mol": -12.1}, {"hydrogen_bonds_given_to_the_outer_waters": 1, "hydrogen_bonds_taken_from_them": 1, "ωB97M-V_charge_on_them_e": 0.16, "ωB97M-V_chemical_potential_less_that_with_no_outer_waters_kJ_per_mol": -9.1}, {"hydrogen_bonds_given_to_the_outer_waters": 1, "hydrogen_bonds_taken_from_them": 2, "ωB97M-V_charge_on_them_e": 0.17, "ωB97M-V_chemical_potential_less_that_with_no_outer_waters_kJ_per_mol": -8.6}]}, {"species": "[SbF₅(OH)]⁻", "spin": "singlet", "coordination_number": 6, "shape": "octahedral", "opposite_each_other": ["F and F", "F and F", "F and OH"], "bonds_to_the_centre": [{"donor": "F", "B3LYP-D4_lengths_Å": [1.943, 1.946, 1.949, 1.949, 1.949], "ωB97M-V_bond_orders": [0.51, 0.51, 0.5, 0.5, 0.5]}, {"donor": "OH", "B3LYP-D4_lengths_Å": [1.955], "ωB97M-V_bond_orders": [0.68]}], "ωB97M-V_charges_e": {"Sb": 2.63, "F, on average": -0.63, "OH": -0.48}, "most_positive_proton": {"on": "O", "ωB97M-V_charge_e": 0.419, "B3LYP-D4_bond_length_Å": 0.974}, "ωB97M-V_levels_eV": {"highest filled": -11.929, "lowest empty": -0.107}, "ωB97M-V_dipole_D": 3.41, "ωB97M-V_SMD_solvation_energy_kJ_per_mol": -220.4, "CCSD_T1_diagnostic": 0.0144, "B3LYP-D4_zero_point_energy_kJ_per_mol": 60.8, "symmetry_number": 4, "searched": {"relaxations by the learned potential": 176, "constitutions ranked by DFT": 2, "forms that DFT began to relax": 4}, "B3LYP-D4_harmonic_wavenumbers_cm⁻¹": "134 150 158 160 221 233 240 246 251 259 515 521 571 576 582 622 978 3744", "B3LYP-D4_atoms_Å": "Sb 0.000 0.000 0.000; F 1.401 -0.239 -1.334; F -1.314 0.213 -1.424; F 0.294 1.919 -0.129; F -1.373 0.372 1.323; F 1.352 -0.002 1.404; O -0.375 -1.908 0.201; H 0.220 -2.445 -0.352", "its_clusters_with_outer_waters": [{"hydrogen_bonds_given_to_the_outer_waters": 1, "hydrogen_bonds_taken_from_them": 4, "ωB97M-V_charge_on_them_e": -0.05, "B3LYP-D4_bonds_to_the_centre_Å": {"F": [1.944, 1.946, 1.946, 1.952, 1.962], "OH": [1.935]}, "ωB97M-V_chemical_potential_less_that_with_no_outer_waters_kJ_per_mol": 21.6}], "the_first_cluster's_B3LYP-D4_atoms_Å": "Sb 0.000 0.000 0.000; F 0.518 -1.340 -1.337; F -0.840 1.054 -1.413; F 1.662 0.901 -0.452; F -0.329 1.451 1.255; F 0.992 -0.981 1.356; O -1.698 -0.853 0.365; H -1.660 -1.676 0.986; O -4.654 1.963 -2.799; H -4.283 2.455 -2.026; H -4.958 1.108 -2.414; O -4.864 -0.045 3.143; H -5.816 -0.218 3.087; H -4.594 0.213 2.224; O -5.252 -0.438 -1.578; H -4.535 -1.104 -1.737; H -6.088 -0.927 -1.579; O -6.750 3.320 -3.959; H -6.012 2.836 -3.513; H -7.413 3.450 -3.265; O -3.108 -2.080 -1.682; H -2.478 -2.181 -2.435; H -2.588 -1.589 -1.005; O -3.134 -4.374 -0.154; H -4.051 -4.610 0.054; H -3.200 -3.603 -0.771; O -1.801 -2.957 1.812; H -2.313 -3.539 1.199; H -2.414 -2.745 2.562; O -3.525 3.081 -0.528; H -3.666 2.252 -0.006; H -4.056 3.756 -0.079; O -3.431 -2.255 3.887; H -4.065 -2.951 4.118; H -3.986 -1.478 3.620; O -3.978 0.643 0.654; H -4.540 0.261 -0.059; H -3.130 0.144 0.581; O -1.037 -2.257 -3.507; H -0.779 -3.169 -3.710; H -0.394 -1.960 -2.835; O -2.252 1.007 -3.881; H -3.110 1.362 -3.555; H -1.709 0.943 -3.077"}], "run_times": ["a search by a learned potential (OrbMol-v2, with a cheap continuum), with single points and forces by B3LYP-D4 in C-PCM water in PySCF, 2 runs (8 to 9 atoms): 65 to 88 s each on 8 vCPUs (AMD EPYC).", "relaxation of the likeliest forms by B3LYP-D4 in C-PCM water, in PySCF, 4 runs (2 to 9 atoms): 16 to 391 s each on 4 vCPUs (AMD EPYC).", "a search by a learned potential (OrbMol-v2, with a cheap continuum), with single points by B3LYP-D4 in C-PCM water in PySCF, 2 runs (2 to 3 atoms): 18 to 21 s each on 8 vCPUs (AMD EPYC).", "vibrations by B3LYP-D4 in C-PCM water, in PySCF, 4 runs (2 to 9 atoms): 5 to 205 s each on 4 vCPUs (AMD EPYC).", "def2-TZVPD single points in PySCF, in four functionals in SMD water, and in ωB97M-V also in C-PCM and a vacuum, 8 runs (2 to 9 atoms): 9 to 186 s each on 4 vCPUs (AMD EPYC, Intel Xeon).", "a search of outer waters by a learned potential (OrbMol-v2, with a cheap continuum), 5 runs (38 to 45 atoms): 374 to 795 s each on 32 vCPUs (AMD EPYC, Intel Xeon).", "relaxation with outer waters by B3LYP-D4 in C-PCM water, in PySCF, 5 runs (38 to 45 atoms): 313 to 1,170 s each on 16 vCPUs (AMD EPYC, Intel Xeon).", "vibrations with outer waters by B3LYP-D4 in C-PCM water, in PySCF, 6 runs (38 to 45 atoms): 856 to 2,180 s each on 32 vCPUs (AMD EPYC, Intel Xeon).", "def2-TZVPD single points in PySCF, in three functionals in SMD water, 2 runs (44 to 45 atoms): 754 to 796 s each on 16 vCPUs (AMD EPYC).", "def2-TZVPD single points in PySCF, in three functionals in SMD water, 3 runs (38 atoms): 551 to 857 s each on 8 vCPUs (AMD EPYC, Intel Xeon)."]}